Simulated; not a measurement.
{"formula": "GaBi", "space_group": "P4/nmm", "property": "optical response and colour of a metal", "method": {"name": "r²SCAN+rVV10", "program": "dft", "known_error": "In our tests on 21 metals, its reflectance near 633 nm missed the measured one by 4 percentage points in the median, but by 19 to 28 in copper, TiN and AuAl₂, and in an earlier test by 38 in VN."}, "notes": ["The spectrum is that of independent particles, without local fields or spin–orbit coupling. The free electrons' damping isn't calculated, but taken as 0.1 eV. The transitions between bands are smeared by 0.1 eV, and their lifetimes, which would smooth peaks and dips, are left out.", "A reflectance is a flat surface's at normal incidence, and the colour is that of its mirror reflection in daylight. They and ε are means over polarisations. The film is free-standing and has that mean ε, and the sunlight is AM1.5G. The sphere is far smaller than the wavelength, and a value for a range is a mean over photon energy.", "Local fields would change ε most for light polarised perpendicular to its layers.", "The lowest plasmon is taken as the first energy at which ε₁ rises through zero with an ε₂ under 2, or under 5 if that zero is sharp. The strongest peak of energy loss can lie far higher. Over 8 eV ε₁ often grazes zero, so the plasmon can be many eV wide, and another zero could have counted. Its energy hasn't been tested against measurement."], "caution": "The crystal's structure or ground state is in some doubt; see the notes after the results.", "structure": {"origin_choice": 2, "cell": {"a": 4.405, "c": 5.702}, "sites": [["Ga", "2a", 0.75, 0.25, 0], ["Bi", "2c", 0.25, 0.25, 0.3224]], "relaxed_in": "r²SCAN+rVV10", "starting_structure": "a calculated one from the Alexandria database"}, "values": {"unscreened_plasma_energy_of_free_electrons_eV": 3.81, "least_unscreened_plasma_energy_over_polarisations_eV": 3.16, "polarisation_of_plasmon_and_onset": "across c", "lowest_plasmon_eV": 13.78, "interband_onset_eV": null, "reflectance_percent": {"450 nm": 70, "550 nm": 56, "633 nm": 52, "650 nm": 52}, "permittivity_at_633_nm": {"ε1": 14, "ε2": 23}, "interband_ε2": {"0.5 eV": 43, "0.75 eV": 24, "1 eV": 25, "1.25 eV": 25, "1.5 eV": 21, "2 eV": 24, "3 eV": 21, "5 eV": 6.6}, "colour_CIELAB": {"L*": 80, "a*": 1, "b*": -11, "C*": 11}, "sunlight_absorbed_by_an_opaque_piece_percent": 43, "daylight_through_a_10_nm_film_percent": 14, "width_of_hyperbolic_range_eV": 0.0, "absorption_of_a_small_sphere_in_water_um2_per_um3": {"400 to 700 nm": 7.4, "700 to 1350 nm": 4.3}, "mean_interband_ε2_from_800_to_2500_nm": 26}, "ground_state": {"method": "r²SCAN+rVV10", "program": "dft", "energy_above_hull_meV_per_atom": 77, "magnetic_order": "none"}, "notes_on_the_results": {"notes": ["The free electrons' plasma energy is 3.81 eV (4.1 across c and 3.2 along c). The plasmon is given for light polarised across c, where the crystal conducts best. That polarisation's ε₁ first rises through zero at 0.81 eV, but with an ε₂ of 27 that is too damped to count as a plasmon. The lowest zero that is sharp, or has little loss, is the plasmon at 13.78 eV.", "Up to 8 eV, the mean ε₂ of the transitions between bands has a local peak of 46 at 2.6 eV. For light polarised across c, the ε₂ of the transitions between bands is already over 1 at 0.3 eV, the lowest energy that is looked at, so no onset is given. A clear window, in which it stays under 1 just above the plasmon, is looked for only where the plasmon lies under 5 eV.", "The absorption of a small sphere of it in water has no strong, clear peak between 0.5 and 5 eV, but rises to 59 μm² per μm³ by 5 eV. The sphere's plasmon needs ε₁ near −3.5 and a small ε₂.", "From 2.57 eV to 2.64 eV, ε₁ is negative for one polarisation and positive for another. But to count as hyperbolic it has to be larger in size than ε₂ in both, and no such range is 0.05 eV wide. Within that stretch it comes nearest at 2.61 eV, where ε is −5.3 + 42i across c and 7.0 + 52i along c.", "The remaining notes are on the crystal's structure and ground state.", "Another structure of this formula, one from the Materials Project in space group F-43m, lies 73 meV per atom below the crystal.", "Spin–orbit coupling takes the ground state's density of states at the Fermi level from 0.31 to 0.21 per eV per atom."]}, "run_times": {"this_property": ["r²SCAN+rVV10 single point with independent-particle optics (4 atoms, 500 k-points, 31 empty bands, k·p interpolation between the k-points): 3.9 min on 4 vCPUs (AMD EPYC)."]}}